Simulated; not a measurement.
{"formula": "ZnTi3N2", "space_group": "P6_3/mmc", "property": "surface energy and work function", "of": {"face": "(0 0 0 1)", "terminations": ["Zn, with Ti at 2.19 Å beneath it as cut", "Ti, with N at 1.05 Å beneath it as cut"]}, "method": {"name": "r²SCAN on a slab", "program": "dft", "known_error": "In our r²SCAN tests, work functions were 0.2 eV too low on average and up to 0.7 (37 faces of 16 crystals), and five elements' mean surface energies within 21% of measurement; compounds' are untested."}, "notes": ["The surface stress is rough: in our test on one face of a metal, it went from 0.8 to 1.9 N/m with the mesh and the thickness.", "The cut breaks 37.9 Zn–Ti (2.80 Å) bonds per nm², for the two new faces together.", "The slab's two sides differ, so its energy and stress are their means, and any pair of numbers is in the order of the terminations.", "The slab is bare and stoichiometric. A learned potential (PET-OMat) chose its cut and starting positions, from which r²SCAN relaxed it, with its middle held. A reconstruction may have been missed, and no other thickness was tried."], "structure": {"cell": {"a": 3.024, "c": 17.977}, "sites": [["Zn", "2b", 0, 0, 0.25], ["Ti", "2a", 0, 0, 0], ["Ti", "4f", "1/3", "2/3", 0.1281], ["N", "4f", "1/3", "2/3", 0.5699]], "relaxed_in": "r²SCAN", "starting_structure": "a calculated one, made by putting other elements into a structure from the Materials Project or the Crystallography Open Database and relaxing it with the learned potential PET-OMat", "slab": {"atoms": 12, "thickness_A": 18.0, "surface_cell": {"a": 3.02, "b": 3.02, "gamma": 120.0}}}, "values": {"mean_surface_energy_J_per_m2": 1.92, "work_function_eV": [4.35, 4.82], "mean_tensile_surface_stress_averaged_over_directions_N_per_m": 1.2, "outer_atoms_move_out_from_slab_middle_A": [{"Zn": -0.07}, {"Ti": -0.01}]}, "ground_state": {"method": "r²SCAN", "program": "dft", "energy_above_hull_meV_per_atom": 43, "magnetic_order": "none"}, "run_times": {"this_property": ["The learned potential PET-OMat, first guess at the structure, which DFT may not use (12 atoms): 11 s on 4 vCPUs (AMD EPYC).", "The learned potential PET-OMat, screening and relaxations of candidate slabs, 4 runs: from 38 s (at most 112 atoms, 1 face) to 4.0 min (at most 112 atoms, 13 faces) on 16 vCPUs, summing to 8.7 min.", "r²SCAN relaxation in a fixed cell, 2 runs (48 atoms, cell with vacuum): 5 s (36 k-points, 7 steps) and 7 s (24 k-points, 6 steps) on one H100 GPU.", "r²SCAN relaxation in a fixed cell (12 atoms, 144 k-points, cell with vacuum, 4 steps): 29 s on 4 vCPUs (Intel Xeon Platinum 8488C).", "r²SCAN single point, 6 runs: from 24 s (12 atoms, 1,296 k-points) to 7.7 min (48 atoms, 54 k-points, cell with vacuum) on 4 vCPUs, summing to 16 min.", "Together these used 3.4 vCPU-hours and 12 s of an H100.", "These runs were for 3 cuts of its faces together."]}}